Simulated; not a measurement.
{"formula": "Cu2CdSnS4", "space_group": "I-42m", "property": "point defect", "of": {"defect": "Ni on Sn's site"}, "method": {"name": "r²SCAN supercell at one k-point, searched from several starting structures in PBEsol, corrected for its size, and set against HSE06's band edges", "program": "VASP 6.6.1, with our DFT code for the band edges and the permittivity, and pydefect 0.10.1 for the correction", "known_error": "Twenty-nine levels of Ti to Cu, nearly all in tetrahedral semiconductors, were 0.2 eV from measured ones on average, but both in gaps of over 3.5 eV were 0.8 too high; formation energies were 0.5 eV off for Schottky and Frenkel pairs, nearly all in halides, and a like calculation of neutral oxygen vacancies was 0.8 eV off."}, "notes": ["Charges from +2 to −4 were calculated, in a supercell of 48 atoms whose images lie 10.4 Å apart. There, at one mean-value k-point, away from Γ, VASP relaxed 33 defect structures with PBEsol, and then, with r²SCAN, the best at each charge that the defect held. A relaxation stops, often at its first step in the second functional, once it is predicted to gain under 4 meV more in the first or 8 meV in the second, and that gain is counted. One that runs out of steps may have up to 50 meV left. The size correction (after Kumagai and Oba) uses a static permittivity of 11.6 to 11.7 by axis, from our DFT code's perturbation theory with r²SCAN. That functional gives this crystal a direct gap of only 0.29 eV, so the permittivity is a rough one, from a coarse k-mesh that avoids the points of high symmetry.", "Where Ni has a partly filled d or f shell, its levels are less sure, since r²SCAN misplaces such a shell.", "The remaining notes are on the crystal's structure and ground state.", "r²SCAN puts Cu's and Ag's filled d levels too high, so such a compound's gap is typically 0.6 to 1.1 eV too narrow, and can close."], "caution": "Some of these results are doubtful; see the notes after them.", "structure": {"cell": {"a": 5.582, "c": 10.882}, "sites": [["Cu", "4d", 0, 0.5, 0.25], ["Cd", "2a", 0, 0, 0], ["Sn", "2b", 0, 0, 0.5], ["S", "8i", 0.2416, 0.2416, 0.3603]], "relaxed_in": "r²SCAN", "starting_structure": "a calculated one from the Materials Project"}, "values": {"host_band_gap_eV": 1.06, "stable_charges": [2, 0, -1], "transition_levels": [{"charges": "+2/0", "above_valence_band_eV": 0.34, "below_conduction_band_eV": 0.72}, {"charges": "0/-1", "above_valence_band_eV": 0.39, "below_conduction_band_eV": 0.67}], "formation_energy_with_fermi_level_at_valence_band_top_eV": {"+2": 0.57, "0": 1.26, "-1": 1.65, "-2": 2.96}, "formation_energy_with_fermi_level_in_mid_gap_eV": 1.11, "growth_for_these_energies": {"favours_the_defect": "most", "chemical_potentials_from_elements_at_0_K_eV": {"Ni": -0.29, "Sn": -0.26}, "in_equilibrium_with": ["the phases into which the crystal would decompose, in its place", "solid CdS from the Materials Project", "solid Cu₃SnS₄ from Alexandria", "solid NiSnS (structure by analogy)", "solid Cu₂NiSn₃S₈ from the Materials Project"]}, "unpaired_electrons": {"+2": 0, "0": 0, "-1": 3}}, "ground_state": {"method": "r²SCAN", "program": "our DFT code", "energy_above_hull_meV_per_atom": 6, "magnetic_order": "none"}, "notes_on_the_results": {"notes": ["Aligned by the mean electrostatic potential, HSE06's valence-band top lies 0.64 eV below r²SCAN's, and its conduction-band bottom 0.13 eV above r²SCAN's, whose gap is 0.30 eV with the supercell's settings. These values leave out spin–orbit coupling, which narrows the ground state's gap by 0.03 eV. Unless it is said below, a deep level stays put while those edges move, so its depth changes by that edge's shift.", "With r²SCAN, VASP also ran the states that are stable or nearly so in a larger supercell, of 128 atoms whose images lie 15.6 Å apart, but at a charge of 0, a filled level lies too near an empty one there to be sure that it holds its electrons. So they all keep the first cell's energies, of which that state's is less sure than usual.", "The level (+2/0) takes more than one electron at once (negative U), and there the charge +1 lies at most 0.34 eV higher (as 0 with a free hole).", "At a charge of −1, with three unpaired electrons and 52% of the atoms' spin on one Ni, it has 4 S at 2.25 Å, where Sn had 4 S at 2.44 Å. At a charge of 0, it has 4 S at 2.21 Å, where Sn had 4 S at 2.44 Å. At a charge of +2, it has 4 S at 2.20 Å, where Sn had 4 S at 2.44 Å.", "These energies put the crystal 6 meV per atom above its competing phases of other formulas, which is within the functional's error, so it is taken as level with them, which narrows the chemical potentials' range or fixes them.", "With the Fermi level at the valence-band top, the formation energy is 5.27 eV at a charge of −3 and 7.98 eV at −4. By these runs those charges are never stable, and in a larger cell the defect may not keep them.", "The level (+2/0) lies inside r²SCAN's own valence band, and would leave the gap if it moved with that edge to HSE06's. The level (0/−1) lies inside r²SCAN's own valence band, and would leave the gap if it moved with that edge to HSE06's. Only the nearest neighbours are listed, so longer bonds may be left out."]}, "run_times": {"this_property": ["Our DFT code, HSE06 single point with band energies (8 atoms, 5×5×5 k-mesh, bands at 2 k-points): 56 s on 16 vCPUs (AMD EPYC).", "Our DFT code, r²SCAN single point with band energies (8 atoms, 147 k-points, bands at 4 k-points): 10 s on 4 vCPUs (AMD EPYC).", "Our DFT code, r²SCAN DFPT permittivity and Born charges with their ground state (8 atoms, 75 k-points): 9.0 min on 4 vCPUs (AMD EPYC).", "Our DFT code, r²SCAN DFPT Γ-point phonons with their ground state (8 atoms, 75 k-points): 8.0 min on 16 vCPUs (AMD EPYC).", "pydefect, finite-size charge corrections, 38 runs: 2 to 3 s each on 4 vCPUs (AMD EPYC), summing to 87 s.", "Its runs, timed or not, include those on the perfect crystal, and any on an element, but not those behind its hull of competing phases."]}}